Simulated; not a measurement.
{"formula": "BeSnAs2", "space_group": "I-42d", "property": "point defect", "of": {"defect": "Li on Be's site"}, "method": {"name": "r²SCAN supercell at one k-point, searched from several starting structures in PBEsol, corrected for its size, and set against HSE06's band edges", "program": "VASP 6.6.1, with our DFT code for the band edges and the permittivity, and pydefect 0.10.1 for the correction", "known_error": "Twenty-four acceptors' levels were 0.26 eV from measured ones on average, and mostly too deep; formation energies were 0.5 eV off for Schottky and Frenkel pairs, nearly all in halides, and a like calculation of neutral oxygen vacancies was 0.8 eV off."}, "notes": ["Charges from +1 to −1 were calculated, in a supercell of 48 atoms whose images lie 10.5 Å apart. There, at one mean-value k-point, away from Γ, VASP relaxed six defect structures with PBEsol, and then, with r²SCAN, the best at each charge that the defect held. A relaxation stops, often at its first step in the second functional, once it is predicted to gain under 4 meV more in the first or 8 meV in the second, and that gain is counted. One that runs out of steps may have up to 50 meV left. The size correction (after Kumagai and Oba) uses a static permittivity of 13.2 to 13.3 by axis.", "Only the nearest neighbours are listed, so longer bonds may be left out.", "The remaining notes are on the crystal's structure and ground state.", "With spin–orbit coupling a gap in r²SCAN is usually too narrow, so it needn't be nearer the real one than the gap without."], "caution": "Some of these results are doubtful; see the notes after them.", "values": {"host_band_gap_eV": 1.33, "stable_charges": [0, -1], "transition_levels": [{"charges": "0/-1", "above_valence_band_eV": 0.03, "below_conduction_band_eV": 1.31, "kind": "shallow acceptor"}], "formation_energy_with_fermi_level_at_valence_band_top_eV": {"0": 1.07, "-1": 1.1}, "formation_energy_with_fermi_level_in_mid_gap_eV": 0.43, "growth_for_these_energies": {"favours_the_defect": "most", "chemical_potentials_from_elements_at_0_K_eV": {"Li": -1.15, "Be": -0.77}, "in_equilibrium_with": ["solid Li₃As₁₁ (structure by analogy)", "solid LiSn₂As₃ from Alexandria", "solid Li₂SnAs₂ (structure by analogy)"]}}, "structure": {"cell": {"a": 5.613, "c": 11.295}, "sites": [["Be", "4a", 0, 0, 0], ["Sn", "4b", 0, 0, 0.5], ["As", "8d", 0.1974, 0.25, 0.125]], "relaxed_in": "r²SCAN", "starting_structure": "a calculated one from the Materials Project"}, "ground_state": {"method": "r²SCAN", "program": "our DFT code", "energy_above_hull_meV_per_atom": 0, "magnetic_order": "none"}, "notes_on_the_results": {"notes": ["Aligned by the mean electrostatic potential, HSE06's valence-band top lies 0.19 eV below r²SCAN's, and its conduction-band bottom 0.16 eV above r²SCAN's, whose gap is 0.98 eV with the supercell's settings. These values leave out spin–orbit coupling, which narrows the ground state's gap by 0.11 eV. Unless it is said below, a deep level stays put while those edges move, so its depth changes by that edge's shift.", "The level (0/−1) is shallow: no deeper state of its hole was found by a search that began in PBEsol, and a hydrogen-like model with a calculated band mass of 0.38 free-electron masses binds it by roughly 0.029 eV.", "At a charge of −1, it has 4 As at 2.41 Å, where Be had 4 As at 2.28 Å.", "With the Fermi level at the valence-band top, the formation energy is 1.75 eV at a charge of +1. By these runs that charge is never stable, and in a larger cell the defect may not keep it.", "With the Fermi level less than 0.24 eV below the conduction-band bottom its energy is below zero, so it would form until it had pushed the Fermi level back.", "The remaining notes are on the crystal's structure and ground state.", "At its size, the gap in r²SCAN is typically 20 to 40% too narrow, by our tests, and can be under half the real one."]}, "run_times": {"this_property": ["Our DFT code, r²SCAN single point (8 atoms, 75 k-points): 9 s on 4 vCPUs (Intel Xeon Platinum 8375C).", "Our DFT code, HSE06 single point with band energies, 2 runs (8 atoms, 75 k-points, bands at 1 k-point): 29 s each on 16 vCPUs.", "Our DFT code, r²SCAN single point with band energies (8 atoms, 5×5×5 k-mesh, bands at 4 k-points): 6 s on 4 vCPUs (AMD EPYC).", "Our DFT code, r²SCAN DFPT Γ-point phonons, permittivity and Born charges with their ground state (8 atoms, 147 k-points, 8×8×8 k-mesh for the density and further k-points of its own for the field's response): 5.8 min on 4 vCPUs (Intel Xeon Platinum 8375C).", "pydefect, finite-size charge corrections, 6 runs: 2 s each on 4 vCPUs (AMD EPYC), summing to 12 s.", "Its runs, timed or not, include those on the perfect crystal, and any on an element, but not those behind its hull of competing phases."]}}